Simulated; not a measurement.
{"formula": "NbOCl3", "space_group": "P4_2/mnm", "property": "band gap under pressure", "method": {"name": "r²SCAN+rVV10, from cells of slightly less and more volume with the shape and atoms relaxed, at 0 K", "program": "dft", "known_error": "In our tests of r²SCAN on nine mostly stiff crystals without moments, the gap's dE/d ln V was on average 1.0 eV from the measured one and its dE/dP 7 meV per GPa, though a soft crystal's error per GPa can be many times that."}, "notes": ["Its molecules, chains or layers are only weakly bound to one another, so the modulus, and any slope per GPa, is rough.", "The remaining notes are on the crystal's structure and ground state.", "A measured crystal that otherwise matches it is reported with a distortion to a lower symmetry, which the calculated one lacks.", "The gap of a halide in r²SCAN+rVV10 is typically 25 to 35% too narrow, by our tests."], "caution": "Some of these results are doubtful; see the notes after them.", "values": {"gap_slope_with_pressure_meV_per_GPa": -50.8, "gap_slope_with_log_volume_eV": 0.81, "least_direct_gap_slope_with_log_volume_eV": 0.44, "hydrostatic_bulk_modulus_GPa": 15.9}, "structure": {"cell": {"a": 10.909, "c": 3.789}, "sites": [["Nb", "4f", 0.1273, 0.1273, 0], ["O", "4g", 0.3879, 0.6121, 0], ["Cl", "4g", 0.1069, 0.8931, 0], ["Cl", "8i", 0.108, 0.3352, 0]], "relaxed_in": "r²SCAN+rVV10", "starting_structure": "a calculated one from the Materials Project"}, "ground_state": {"method": "r²SCAN+rVV10", "program": "dft", "energy_above_hull_meV_per_atom": 5, "band_gap_eV": 2.74, "magnetic_order": "none"}, "notes_on_the_results": {"notes": ["With 2% less and more volume (steps of 0.02 in ln V), and the shape and atoms relaxed, the pressure changes by +0.35 and −0.28 GPa, which is a bulk modulus of 15.9 GPa. Each 1% of volume changes a by 0.48% and c by 0.04%.", "The r²SCAN+rVV10 gap changes by −17 meV when squeezed and by +16 meV when stretched, so dE/d ln V is 0.81 eV and dE/dP is −50.8 meV per GPa.", "The least direct gap changes by −8 meV when squeezed and by +9 meV when stretched, so its dE/d ln V is 0.44 eV and its dE/dP is −27.5 meV per GPa.", "Its elastic constants didn't settle whether the structure is mechanically stable, and these results are for it with its symmetry kept.", "A slope of under 1 eV in the volume is within the method's error, so even its sign is unsure.", "The remaining notes are on the crystal's structure and ground state.", "The crystal lies 5 meV per atom above another structure of this formula, a measured one (COD 1535257) in space group P-42_1m."]}, "run_times": {"this_property": ["r²SCAN+rVV10 relaxation in a fixed cell, 5 runs (20 atoms, 80 k-points): from 8 s (1 step) to 19 s (5 steps) on 16 vCPUs (AMD EPYC), summing to 71 s.", "r²SCAN+rVV10 single point with band energies, 3 runs (20 atoms, 24 k-points, bands at 20 k-points): 5 to 8 s each on 16 vCPUs (AMD EPYC), summing to 20 s.", "Together these used 24 vCPU-minutes."]}}